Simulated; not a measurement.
{"formula": "(NH4)2SnF6", "space_group": "P-3m1", "property": "phonon spectrum", "method": {"name": "harmonic phonons by finite displacements in r²SCAN+rVV10", "program": "Our DFT code for the forces and phonopy 4.13 for the interpolation, with our own scripts for the force constants and sums", "known_error": "In our tests of r²SCAN, 11 of 136 crystals with a measured structure had an imaginary mode, and in 7 crystals whose lowest mode was at 20i to 73i cm⁻¹, VASP's lay within 9 cm⁻¹ of it."}, "notes": ["The force constants are from frozen waves at 6 distinct wavevectors, on a superlattice that is at least 11 Å across.", "The LO–TO splitting is from Born charges and ε∞ found by perturbation theory in our DFT code with r²SCAN.", "The optical frequencies at Γ are without the shift of the longitudinal modes.", "The zone's boundary is listed only where a wave doubles the cell.", "The low modes, which move whole molecules or free atoms against one another, weren't tested against measurement.", "The dispersion's lines are in the reciprocal axes of the conventional cell, and run from Γ up to the wave that doubles the primitive cell. A point with * is interpolated, which is least sure for the lowest branches, and can make a real mode imaginary. At ζ = 0 the longitudinal modes have their shift for that direction.", "A negative frequency is an imaginary one.", "Wavevectors q are in the reciprocal axes of the conventional cell.", "The values leave out spin–orbit coupling.", "The remaining notes are on the crystal's structure and ground state.", "In a crystal of molecules, the gap in r²SCAN+rVV10 was typically 35 to 45% narrower than by G₀W₀ in our tests."], "caution": "Some of these results are doubtful; see the notes after them.", "structure": {"cell": {"a": 5.974, "c": 4.67}, "sites": [["N", "2d", "1/3", "2/3", 0.3037], ["H", "2d", "1/3", "2/3", 0.0847], ["H", "6i", 0.2409, 0.7591, 0.3816], ["Sn", "1a", 0, 0, 0], ["F", "6i", 0.1579, 0.8421, 0.7634]], "relaxed_in": "r²SCAN+rVV10", "starting_structure": "a calculated one from the Materials Project"}, "values": {"has_imaginary_modes": true, "most_imaginary_frequency_cm-1": -128, "most_imaginary_at": "q = (0, 0, 1/4)", "highest_frequency_cm-1": 3481, "optical_frequencies_at_gamma_cm-1": [-127, 65, 65, 80, 131, 131, 146, 181, 183, 188, 188, 189, 189, 207, 207, 214, 214, 214, 235, 237, 237, 242, 242, 268, 468, 468, 544, 554, 554, 572, 1419, 1419, 1440, 1440, 1452, 1490, 1680, 1680, 1714, 1714, 3355, 3361, 3423, 3423, 3436, 3436, 3463, 3463], "highest_longitudinal_frequency_at_gamma_cm-1": 3481, "frequencies_at_zone_boundary_cm-1": {"A": [-124, -51, -51, 43, 43, 60, 75, 75, 105, 151, 151, 167, 167, 167, 186, 186, 203, 206, 210, 210, 227, 252, 252, 258, 258, 281, 283, 470, 470, 546, 546, 576, 581, 1425, 1425, 1442, 1442, 1449, 1537, 1678, 1678, 1740, 1740, 3359, 3363, 3423, 3423, 3436, 3436, 3465, 3476], "M": [-73, -67, 42, 61, 80, 87, 100, 148, 157, 161, 162, 169, 169, 175, 188, 191, 196, 201, 218, 219, 227, 233, 257, 260, 266, 270, 284, 473, 486, 540, 556, 572, 590, 1412, 1432, 1443, 1445, 1463, 1476, 1674, 1694, 1702, 1707, 3357, 3359, 3422, 3423, 3436, 3462, 3462, 3465], "L": [-38, -14, 50, 56, 59, 84, 96, 99, 126, 134, 146, 157, 168, 172, 175, 178, 179, 214, 214, 219, 220, 248, 249, 258, 268, 279, 301, 471, 492, 547, 548, 560, 571, 1430, 1430, 1433, 1433, 1471, 1486, 1691, 1701, 1714, 1732, 3360, 3361, 3422, 3424, 3435, 3444, 3466, 3468]}, "dispersion_cm-1": {"(ζ, 0, 0)": {"ζ = 0": [-127, 0, 0, 0, 65, 65, 80, 131, 146, 149, 181, 183, 188, 188, 189, 207, 207, 212, 214, 214, 226, 235, 237, 237, 242, 268, 294, 468, 468, 544, 554, 572, 597, 1419, 1440, 1440, 1444, 1452, 1490, 1680, 1680, 1714, 1714, 3355, 3361, 3423, 3423, 3437, 3463, 3463, 3463], "ζ = 1/4*": [-107, -29, 29, 54, 58, 84, 86, 146, 153, 153, 164, 174, 177, 182, 192, 192, 198, 211, 216, 223, 228, 237, 239, 250, 255, 269, 290, 471, 476, 543, 555, 572, 594, 1415, 1435, 1442, 1444, 1458, 1484, 1677, 1685, 1710, 1710, 3356, 3360, 3423, 3423, 3436, 3462, 3463, 3464], "ζ = 1/2": [-73, -67, 42, 61, 80, 87, 100, 148, 157, 161, 162, 169, 169, 175, 188, 191, 196, 201, 218, 219, 227, 233, 257, 260, 266, 270, 284, 473, 486, 540, 556, 572, 590, 1412, 1432, 1443, 1445, 1463, 1476, 1674, 1694, 1702, 1707, 3357, 3359, 3422, 3423, 3436, 3462, 3462, 3465]}, "(ζ, ζ, 0)": {"ζ = 0": [-127, 0, 0, 0, 65, 65, 80, 131, 146, 149, 181, 183, 188, 188, 189, 207, 207, 212, 214, 214, 226, 235, 237, 237, 242, 268, 294, 468, 468, 544, 554, 572, 597, 1419, 1440, 1440, 1444, 1452, 1490, 1680, 1680, 1714, 1714, 3355, 3361, 3423, 3423, 3437, 3463, 3463, 3463], "ζ = 1/3*": [-62, -62, 31, 70, 70, 83, 124, 124, 155, 158, 164, 170, 170, 181, 181, 186, 198, 198, 226, 226, 235, 235, 239, 257, 271, 281, 281, 479, 479, 540, 572, 574, 574, 1409, 1436, 1436, 1450, 1469, 1469, 1678, 1694, 1694, 1709, 3358, 3358, 3419, 3431, 3431, 3462, 3462, 3465], "ζ = 1/2": [-73, -67, 42, 61, 80, 87, 100, 148, 157, 161, 162, 169, 169, 175, 188, 191, 196, 201, 218, 219, 227, 233, 257, 260, 266, 270, 284, 473, 486, 540, 556, 572, 590, 1412, 1432, 1443, 1445, 1463, 1476, 1674, 1694, 1702, 1707, 3357, 3359, 3422, 3423, 3436, 3462, 3462, 3465]}, "(0, 0, ζ)": {"ζ = 0": [-127, 0, 0, 0, 65, 65, 80, 131, 131, 146, 181, 188, 188, 189, 189, 207, 207, 213, 214, 214, 235, 237, 237, 242, 242, 268, 297, 468, 468, 554, 554, 572, 598, 1419, 1419, 1440, 1440, 1452, 1540, 1680, 1680, 1714, 1714, 3356, 3361, 3423, 3423, 3437, 3437, 3463, 3481], "ζ = 5/24*": [-128, 29, 29, 63, 64, 64, 72, 100, 100, 154, 165, 165, 185, 188, 188, 198, 198, 213, 213, 216, 232, 243, 243, 251, 251, 270, 294, 468, 468, 551, 551, 572, 593, 1420, 1420, 1442, 1442, 1451, 1539, 1678, 1678, 1725, 1725, 3357, 3362, 3423, 3423, 3436, 3436, 3464, 3480], "ζ = 1/4": [-128, 33, 33, 62, 62, 69, 73, 88, 88, 157, 162, 162, 185, 185, 186, 195, 195, 212, 212, 216, 231, 245, 245, 253, 253, 270, 293, 468, 468, 550, 550, 572, 591, 1421, 1421, 1442, 1442, 1451, 1539, 1678, 1678, 1728, 1728, 3358, 3362, 3423, 3423, 3436, 3436, 3464, 3479], "ζ = 1/2": [-124, -51, -51, 43, 43, 60, 75, 75, 105, 151, 151, 167, 167, 167, 186, 186, 203, 206, 210, 210, 227, 252, 252, 258, 258, 281, 283, 470, 470, 546, 546, 576, 581, 1425, 1425, 1442, 1442, 1449, 1537, 1678, 1678, 1740, 1740, 3359, 3363, 3423, 3423, 3436, 3436, 3465, 3476]}}, "density_of_states": {"bin_width_cm-1": 200, "percent_of_modes": [30, 20, 12, 0, 0, 0, 0, 12, 8, 0, 0, 0, 0, 0, 0, 0, 4, 12], "percent_imaginary": 3.5}, "mean_frequency_cm-1": null, "zero_point_energy_meV_per_atom": null, "vibrational_entropy_J_per_K_mol_atoms": null, "isochoric_heat_capacity_J_per_K_mol_atoms": null}, "ground_state": {"method": "r²SCAN+rVV10", "program": "our DFT code", "energy_above_hull_meV_per_atom": 0, "magnetic_order": "none"}, "notes_on_the_results": {"notes": ["There are imaginary modes at 6 of the 6 wavevectors that were calculated. The lowest calculated mode is 128i cm⁻¹ at q = (0, 0, 1/4). It has 96% of its kinetic energy on H, and moves the atoms mostly perpendicular to c. H moves furthest. So the crystal would distort at 0 K, unless zero-point motion prevents it. Heat can make such a structure stable, which harmonic phonons can't show.", "The sums over the modes don't count as values, since they need every mode to be real. With every imaginary mode, which is 3.5% of all, taken as a real one of the same size, the sums over the zone give a mean frequency of 992 cm⁻¹, a zero-point energy of 184.5 meV per atom, and at 298 K an entropy of 19.4 and a heat capacity of 14.3 J/(K·mol of atoms). The lowest gap in the spectrum runs from 301 to 468 cm⁻¹."]}, "run_times": {"this_property": ["Our DFT code, r²SCAN+rVV10 single point (17 atoms, 128 k-points): 15 s on 4 vCPUs (Intel Xeon).", "Our DFT code, r²SCAN+rVV10 single point, 75 runs: from 5 s (17 atoms, 128 k-points) to 50 s (68 atoms, 32 k-points) on 16 vCPUs, summing to 21 min.", "Our DFT code, r²SCAN DFPT permittivity and Born charges with their ground state (17 atoms, 80 k-points, further k-points of its own for the field's response): 8 s on 16 vCPUs (Intel Xeon).", "phonopy, phonon spectrum and thermal properties from given force constants (17 atoms): 7 s on 4 vCPUs (AMD EPYC).", "phonopy, phonon density of states from given force constants (17 atoms): 4 s on 4 vCPUs (AMD EPYC).", "phonopy, phonon dispersion from given force constants (17 atoms): 2 s on 4 vCPUs (AMD EPYC).", "Together these used 5.8 vCPU-hours."]}}